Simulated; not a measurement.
{"material": "amorphous SiO₂/largely crystalline HfO₂ with an oxide layer of 50% Ge and 50% Ti", "family": "dipole layers between amorphous silica and largely crystalline hafnia", "design": {"dopant": "Ge", "codopant": "Ti", "share": 50}, "added_cations_1e14_per_cm2": {"Ge": 3.63, "Ti": 3.63}, "method": "Learned potentials made this structure. NEP89 quenched the two films, and PET-MAD relaxed them, and then, with every mass set to 25 u, melted the middle of the stack at 5000 K, held it at 3200 K for 4.5 ps, cooled it to 1400 K in 9 ps and then to 100 K, and relaxed it. r²SCAN at 500 eV (PAW, Γ point, dipole correction) then relaxed it for up to 12 steps, towards 0.12 eV/Å. Atoms tagged 0 stayed where the potentials put them, and those tagged 2 moved as one body. The undoped stacks' and crystalline oxides' values were calculated beforehand in the DFT code, with the same PAW files. A threshold shift is the vacuum step of a blank, which is the same stack with a layer of HfO₂, less this stack's.", "check_against_measurements": "This method missed its check: for six elements, differences between mean shifts were 0.32 V off, where 0.25 was allowed and predicting no change gives 0.44. That supports a large change's direction, and not its size. The other quantities are unchecked. No measured shift was compared for Ge. Measured with Ti alone, in other stacks: about +0.25 V for 1 nm of its oxide (Maeng et al., Applied Physics Letters 96, 082905, 2010).", "limits": "There is no silicon channel, gate metal or fixed charge, and the layer was put at the interface by hand. The potentials have no explicit long-range electrostatics. PET-MAD's energies favour large dipoles more than r²SCAN's do, so it probably exaggerates differences between layers. The slab's free faces can set its gap. The melt's height is fixed by an assumed volume for each oxide, which the added thickness mostly repeats.", "note": "This is one small glass. Its step scatters from glass to glass by 0.6 to 1.2 V, depending on the layer, so only the mean of many is a prediction. A state's shares are as the DFT code divides it among the atoms, and another division would give other shares.", "zero_of_the_shifts": "The blank only adds HfO₂ to HfO₂, which should shift nothing, yet its vacuum step lies 0.26 ± 0.05 V from that of the stack with no layer, for an unknown cause. So the zero of these shifts is unsure by about that much, and those from the blank were mostly more negative than the measured ones. This layer's mean shift is negative from the blank and positive from the stack with no layer, so the calculation doesn't show which way it moves a threshold.", "threshold_shift_of_all_cells_V": {"mean": -0.12, "standard_error": 0.07, "cells": 124, "mean_from_the_stack_with_no_layer": 0.134}, "r2SCAN": {"vacuum_step_hafnia_less_silica_eV": -0.882, "slab_gap_eV": 2.926, "highest_filled_state_shares": {"Si": 0.0, "O": 0.94, "Hf": 0.05, "Ti": 0.01, "Ge": 0.0}, "lowest_empty_state_shares": {"Si": 0.02, "O": 0.23, "Hf": 0.0, "Ti": 0.75, "Ge": 0.0}, "threshold_shift_V": -0.723, "largest_force_left_eV_per_angstrom": 0.224, "dopants": {"Ge": {"effective_coordination_number": 3.94, "oxygen_bond_angstrom": 1.769, "share_of_its_oxygens_on_Si": 0.43, "share_of_its_oxygens_on_Hf": 0.29}, "Ti": {"effective_coordination_number": 4.1, "oxygen_bond_angstrom": 1.858, "share_of_its_oxygens_on_Si": 0.25, "share_of_its_oxygens_on_Hf": 0.62}}, "Si_O_Si_bridges": 43, "oxygens_on_one_Si": 10, "O_O_bonds": 0}, "structure_from_the_learned_potentials": {"cell_angstrom": [10.5, 10.5, 29.0], "elements": "Si Si O O Si O O Si O Si Si Si O O O O Si Si O O O O Si O O O O O Si O Si O O O O O Si O Si O Si O O O O O O O O O Si O Si Si Si Si O Si O O O O O Si Si O O O O O O Si O Hf O Hf O O O O O O O O O Hf O Hf Hf O O O O O O Hf Hf O Hf Hf O O O O O O Hf Hf O Hf Hf Hf O O Hf O Hf O O Hf O Hf O O Hf Hf O Hf O O O O O O Hf O O O O Hf O Hf O O O O Ti Ge Ti O O O Ti O O O O Ge O O O Ge O Ti Ge O O O", "tags": "011000010001101000101101010110100101011010111000000101110001111011010101222121111121211212211212111121122221112122212222222212112221112211221111111111111111111111111111", "positions_angstrom": [[4.136, 7.156, 6.309], [9.459, 9.879, 13.146], [6.256, 4.438, 10.208], [8.192, 3.64, 8.627], [0.783, 10.255, 5.961], [3.46, 0.611, 8.993], [5.888, 6.121, 8.527], [4.105, 6.11, 11.602], [10.328, 5.417, 7.906], [1.398, 2.364, 6.454], [1.23, 7.497, 5.88], [6.625, 7.043, 12.814], [9.329, 9.163, 11.692], [1.045, 3.868, 6.03], [2.543, 1.942, 11.33], [9.166, 0.664, 8.826], [3.33, 0.616, 7.385], [4.938, 7.411, 8.924], [5.397, 5.943, 12.548], [4.761, 0.127, 6.846], [3.566, 9.592, 14.316], [7.308, 2.461, 17.984], [5.347, 4.935, 7.505], [3.248, 9.893, 11.369], [4.253, 4.158, 8.414], [5.716, 8.382, 12.856], [7.31, 9.97, 7.062], [1.399, 6.495, 9.802], [9.204, 7.632, 11.168], [4.71, 5.647, 6.19], [7.695, 3.692, 10.184], [0.608, 2.029, 7.835], [0.932, 1.259, 5.325], [1.102, 0.332, 9.91], [3.703, 7.352, 7.868], [3.796, 4.514, 11.014], [5.804, 9.42, 7.13], [4.964, 2.24, 10.243], [10.124, 3.619, 11.498], [8.168, 1.87, 6.68], [0.054, 1.374, 9.24], [9.794, 10.191, 6.557], [8.699, 0.818, 13.04], [5.681, 0.463, 12.22], [2.627, 6.502, 12.126], [0.265, 6.257, 5.436], [1.03, 7.616, 7.509], [5.348, 8.243, 6.062], [2.071, 10.156, 6.979], [5.714, 8.797, 8.634], [7.937, 3.423, 7.054], [10.245, 2.445, 10.406], [8.584, 0.428, 7.304], [2.641, 0.537, 10.409], [4.811, 3.796, 9.883], [1.224, 6.124, 11.368], [6.418, 3.913, 6.877], [10.377, 4.962, 6.343], [2.784, 7.264, 5.452], [4.457, 7.157, 10.432], [10.413, 6.853, 11.965], [8.829, 4.486, 11.012], [7.341, 2.363, 11.121], [0.256, 6.779, 8.674], [5.848, 1.918, 11.625], [7.71, 7.105, 11.571], [2.973, 2.084, 6.756], [9.524, 7.455, 9.55], [0.846, 8.879, 5.11], [0.944, 4.525, 11.416], [8.918, 4.305, 6.099], [9.063, 2.097, 13.962], [3.629, 0.326, 23.826], [10.248, 7.324, 22.363], [6.115, 2.075, 22.063], [8.626, 5.671, 19.692], [6.112, 5.574, 22.07], [4.796, 7.194, 20.211], [4.772, 2.242, 18.27], [7.486, 3.812, 20.092], [3.588, 4.501, 15.764], [10.161, 9.018, 18.214], [0.863, 9.072, 22.07], [9.78, 7.132, 16.035], [0.861, 5.575, 22.076], [0.54, 7.238, 17.536], [9.798, 1.818, 17.96], [2.336, 2.075, 23.455], [5.884, 0.471, 18.213], [8.877, 3.823, 23.831], [8.838, 2.08, 21.867], [7.541, 7.546, 19.498], [10.078, 0.367, 20.168], [3.591, 2.082, 21.871], [7.57, 0.242, 19.5], [10.248, 3.824, 22.36], [3.35, 2.065, 19.747], [2.268, 7.398, 19.938], [0.835, 3.822, 18.355], [8.651, 2.065, 19.724], [6.113, 9.073, 22.068], [4.438, 7.594, 16.59], [10.033, 3.671, 20.042], [3.589, 9.072, 21.874], [3.626, 3.824, 23.829], [8.835, 5.573, 21.874], [2.334, 5.573, 23.46], [3.554, 8.99, 19.775], [5.322, 9.076, 18.654], [8.839, 9.055, 19.78], [2.334, 9.073, 23.458], [0.989, 0.181, 18.44], [8.877, 0.327, 23.821], [8.876, 7.324, 23.833], [7.584, 9.073, 23.456], [9.895, 7.297, 20.291], [10.252, 0.325, 22.354], [6.436, 3.823, 23.881], [3.586, 5.573, 21.873], [7.585, 2.075, 23.451], [3.626, 7.323, 23.828], [5.001, 0.325, 22.356], [6.438, 0.326, 23.881], [1.186, 3.823, 23.887], [3.273, 5.72, 19.828], [7.583, 5.573, 23.458], [9.889, 3.135, 13.026], [5.992, 3.912, 18.72], [1.188, 0.325, 23.881], [1.186, 7.326, 23.89], [6.435, 7.325, 23.883], [7.408, 0.306, 16.698], [4.781, 0.476, 20.172], [1.484, 10.28, 16.26], [4.998, 3.824, 22.356], [8.838, 9.07, 21.873], [4.728, 3.874, 20.274], [2.406, 9.076, 18.032], [0.864, 2.076, 22.068], [4.998, 7.322, 22.357], [4.427, 10.467, 16.753], [6.025, 7.252, 18.091], [7.183, 7.962, 16.65], [2.23, 3.893, 19.849], [2.457, 4.116, 13.45], [2.337, 1.846, 14.529], [3.342, 9.229, 16.254], [1.083, 0.639, 14.839], [3.304, 6.083, 16.648], [10.033, 5.552, 18.25], [0.94, 3.786, 16.231], [7.164, 5.478, 18.189], [8.365, 1.726, 16.603], [10.043, 1.502, 15.183], [4.602, 5.558, 18.16], [0.558, 10.198, 13.452], [2.29, 0.223, 19.963], [8.295, 7.702, 15.366], [8.76, 9.064, 14.34], [7.425, 6.694, 14.169], [5.011, 2.855, 12.719], [3.307, 3.096, 12.375], [2.034, 5.622, 18.007], [4.461, 9.674, 12.785], [2.248, 3.54, 15.156], [1.886, 2.014, 18.232], [7.922, 2.624, 14.961], [2.0, 7.241, 16.085]]}, "structure_after_r2SCAN": {"cell_angstrom": [10.5, 10.5, 29.0], "elements": "Si Si O O Si O O Si O Si Si Si O O O O Si Si O O O O Si O O O O O Si O Si O O O O O Si O Si O Si O O O O O O O O O Si O Si Si Si Si O Si O O O O O Si Si O O O O O O Si O Hf O Hf O O O O O O O O O Hf O Hf Hf O O O O O O Hf Hf O Hf Hf O O O O O O Hf Hf O Hf Hf Hf O O Hf O Hf O O Hf O Hf O O Hf Hf O Hf O O O O O O Hf O O O O Hf O Hf O O O O Ti Ge Ti O O O Ti O O O O Ge O O O Ge O Ti Ge O O O", "tags": "011000010001101000101101010110100101011010111000000101110001111011010101222121111121211212211212111121122221112122212222222212112221112211221111111111111111111111111111", "positions_angstrom": [[4.136, 7.156, 6.309], [9.757, 9.799, 12.947], [6.299, 4.427, 10.222], [8.192, 3.64, 8.627], [0.783, 10.255, 5.961], [3.46, 0.611, 8.993], [5.888, 6.121, 8.527], [4.138, 6.083, 11.581], [10.328, 5.417, 7.906], [1.398, 2.364, 6.454], [1.23, 7.497, 5.88], [6.681, 7.011, 12.784], [9.437, 9.153, 11.497], [1.045, 3.868, 6.03], [2.588, 1.765, 11.354], [9.166, 0.664, 8.826], [3.33, 0.616, 7.385], [4.938, 7.411, 8.924], [5.433, 5.947, 12.547], [4.761, 0.127, 6.846], [3.514, 9.8, 14.073], [7.934, 2.305, 17.793], [5.347, 4.935, 7.505], [3.245, 9.709, 11.222], [4.253, 4.158, 8.414], [5.777, 8.36, 12.958], [7.31, 9.97, 7.062], [1.427, 6.617, 9.784], [9.216, 7.606, 11.095], [4.71, 5.647, 6.19], [7.723, 3.671, 10.186], [0.608, 2.029, 7.835], [0.932, 1.259, 5.325], [1.085, 0.257, 9.862], [3.703, 7.352, 7.868], [3.847, 4.593, 10.945], [5.804, 9.42, 7.13], [4.982, 2.258, 10.152], [10.249, 3.645, 11.408], [8.168, 1.87, 6.68], [0.069, 1.345, 9.22], [9.794, 10.191, 6.557], [9.098, 0.781, 12.887], [5.692, 0.328, 11.919], [2.667, 6.552, 12.114], [0.265, 6.257, 5.436], [1.03, 7.616, 7.509], [5.348, 8.243, 6.062], [2.071, 10.156, 6.979], [5.714, 8.797, 8.634], [7.937, 3.423, 7.054], [10.334, 2.453, 10.344], [8.584, 0.428, 7.304], [2.62, 0.428, 10.366], [4.821, 3.838, 9.896], [1.279, 6.176, 11.334], [6.418, 3.913, 6.877], [10.377, 4.962, 6.343], [2.784, 7.264, 5.452], [4.523, 7.206, 10.46], [10.415, 6.834, 11.923], [8.869, 4.43, 11.034], [7.382, 2.287, 11.035], [0.256, 6.779, 8.674], [5.876, 1.85, 11.476], [7.708, 7.148, 11.507], [2.973, 2.084, 6.756], [9.478, 7.392, 9.486], [0.846, 8.879, 5.11], [1.023, 4.586, 11.254], [8.918, 4.305, 6.099], [9.585, 1.982, 13.848], [4.3, 0.213, 23.588], [10.92, 7.211, 22.124], [6.786, 1.961, 21.824], [9.176, 5.591, 19.49], [6.784, 5.46, 21.831], [5.462, 7.068, 19.942], [5.384, 2.114, 18.016], [8.113, 3.698, 19.851], [3.937, 4.433, 15.539], [10.774, 8.882, 17.944], [1.535, 8.959, 21.832], [10.155, 6.957, 15.712], [1.533, 5.462, 21.837], [0.917, 7.063, 17.208], [10.425, 1.638, 17.788], [3.007, 1.962, 23.216], [6.505, 0.352, 17.962], [9.549, 3.71, 23.592], [9.51, 1.966, 21.628], [8.145, 7.448, 19.267], [10.711, 0.224, 19.939], [4.263, 1.968, 21.632], [8.191, 0.116, 19.29], [10.92, 3.711, 22.121], [3.983, 1.975, 19.517], [2.94, 7.345, 19.731], [1.42, 3.732, 18.225], [9.254, 1.93, 19.527], [6.785, 8.96, 21.829], [4.912, 7.521, 16.366], [10.675, 3.522, 19.846], [4.261, 8.959, 21.635], [4.298, 3.71, 23.59], [9.507, 5.46, 21.636], [3.006, 5.46, 23.221], [4.178, 8.938, 19.565], [5.896, 8.994, 18.403], [9.468, 8.934, 19.548], [3.006, 8.959, 23.219], [1.573, 0.123, 18.223], [9.549, 0.214, 23.582], [9.547, 7.211, 23.594], [8.255, 8.959, 23.217], [10.521, 7.176, 20.033], [10.923, 0.211, 22.115], [7.108, 3.71, 23.642], [4.258, 5.46, 21.634], [8.257, 1.962, 23.212], [4.298, 7.21, 23.589], [5.673, 0.212, 22.118], [7.11, 0.213, 23.642], [1.858, 3.709, 23.648], [3.885, 5.643, 19.603], [8.255, 5.46, 23.219], [10.228, 3.137, 12.933], [6.611, 3.779, 18.477], [1.86, 0.212, 23.642], [1.857, 7.213, 23.652], [7.107, 7.211, 23.644], [8.052, 0.125, 16.526], [5.422, 0.382, 19.931], [2.012, 10.246, 16.076], [5.669, 3.71, 22.117], [9.509, 8.957, 21.634], [5.374, 3.757, 20.028], [3.074, 9.095, 17.806], [1.535, 1.963, 21.829], [5.67, 7.209, 22.118], [5.076, 10.37, 16.401], [6.54, 7.125, 17.922], [7.675, 7.899, 16.501], [2.873, 3.815, 19.645], [2.578, 4.097, 13.287], [2.764, 1.848, 14.224], [3.857, 9.199, 16.102], [1.719, 0.311, 14.479], [3.781, 6.033, 16.443], [10.516, 5.394, 18.015], [1.24, 3.712, 16.105], [7.706, 5.387, 17.987], [9.015, 1.548, 16.448], [10.678, 1.314, 14.901], [5.136, 5.433, 17.888], [0.89, 9.952, 13.174], [2.912, 0.154, 19.743], [8.644, 7.589, 15.131], [9.056, 8.964, 14.125], [7.582, 6.622, 14.064], [5.079, 2.693, 12.663], [3.332, 2.664, 12.634], [2.528, 5.576, 17.816], [4.515, 9.581, 12.559], [2.501, 3.605, 14.995], [2.492, 1.951, 18.017], [8.501, 2.492, 14.913], [2.442, 7.156, 15.864]]}, "run_times": ["melt and quench of 2 cells with the learned potential PET-MAD, 64 runs (168 atoms): 2,103 to 5,665 s each on 4 vCPUs (AMD EPYC, Intel Xeon).", "r²SCAN relaxation, 126 runs (168 atoms): 106 to 608 s each on 16 vCPUs (AMD EPYC, Intel Xeon).", "HSE06 single point, 4 runs (168 atoms): 455 to 755 s each on 16 vCPUs (AMD EPYC)."]}